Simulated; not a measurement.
{"film": "amorphous La₂Si₂O₇", "guest": "Be", "charge": "+2", "method": "Plane-wave PAW DFT in our DFT code, at Γ, in fixed periodic cells with one added atom of the guest. Many starts were proposed by a learned potential, and r²SCAN found every structure here, with a cutoff of 330 eV, coarse grids and a held total spin. Energies are single points at those structures, with a free spin and the program's search for lower electronic states, in r²SCAN, r²SCAN+rVV10 and PBEsol at 570 eV, and in HSE06 and DD-PBE0 at 510 eV. (The cutoffs are smooth, and the program's warnings quote their upper ends, 10% higher.) Another method may prefer another site, spin or path than r²SCAN's. DD-PBE0 is PBE0 with 1/ε∞ of exact exchange, here 0.31. A full shell with a wide gap was tested for a magnetic state only in r²SCAN. There is no spin–orbit coupling, and no thermal or zero-point term. A cell's highest filled and lowest empty Kohn–Sham levels are given where they lie at the guest, shifted for its images, which can put them outside the gap.", "cells": "The film is modelled by 6 periodic cells, with no surface, which were chosen from 8 for a low energy, a wide gap and few dangling bonds. First the learned potential PET-MAD-S 1.6 quenched them from the melt at a median rate of about 70 K/ps, with springs to keep hot anions from pairing. r²SCAN, in an earlier build of our DFT code, then aged each by keeping whichever of over 100 local disturbances lowered it, and r²SCAN+rVV10 relaxed it to zero stress. This record uses 2 of them.", "check_against_measurements": "This film and charge haven't been checked. In the method's main check, which it missed, singly charged ions' barriers in SiO₂ and As₂Se₃ were about a quarter too low. Six looser comparisons were from 56% too low to 31% too high, and four disputed or doubtful measurements were missed by factors of 2 to 9.", "known_errors": "Cells' barriers scatter by a median 21% of their mean. A missed chain leaves a barrier too high, and a missed site too low. Searched twice as hard from another seed, 11 barriers under 2.8 eV moved by a mean of 7% (37% at worst). Higher ones are usually too high: 11 moved by a mean of 12% (39% at worst), mostly downwards. The RPA, at r²SCAN's structures, differed from 113 full shells' barriers by a mean of 4%, and VASP's r²SCAN from 14 barriers by 1%. In cells four times as large, 9 barriers at charge +1 moved by a mean of 1.4%, and 3 other saddles weren't found again. Real films have rarer and deeper traps, and other defects, than a few small cells do.", "film_alone": {"atoms_in_a_cell": {"La": 20, "O": 70, "Si": 20}, "density_g_per_cm3": 4.71, "r²SCAN_permittivity_at_Γ_as_a_median_of_three_cells": {"static": 13.55, "optical": 3.24}, "gap_at_Γ_eV": {"r²SCAN": 4.78, "r²SCAN+rVV10": 4.72, "PBEsol": 4.19, "HSE06": 6.01, "DD-PBE0": 7.32}}, "definitions": "A cell's barrier is the highest top on the lowest chain of hops found that takes the guest from its lowest site to a site at least 10 Å away, and counts from the lowest site. The search, in r²SCAN, pulled the guest from the low sites in many directions, ran elastic bands between some of them, converged the saddles that mattered, and relaxed to both sides of each. The other methods were run only at the first site and r²SCAN's one or two highest tops, so they can miss their own highest. It's that atom's own barrier, with no field and no other defect. The charge is the whole cell's, and the barrier has no correction for its images. The film's strain energy is that of its atoms as they stand, with the guest taken away, over the untouched film. Its lasting change compares the last site with the first, each emptied and relaxed. Two of the film's atoms count as bonded up to 0.33 Å over their covalent radii's sum, unless both are Si, Ge, B or P and they share two or more N, O or C neighbours. A bond is listed as broken or made only if their distance also changes by over 0.5 Å, and a metal's contacts with metals, Si or Ge aren't listed.", "this_charge's_mean_energy_over_the_stablest_at_mid-gap_eV": {"r²SCAN": 0.0, "HSE06": 0.0}, "mean_barrier_eV": {"r²SCAN": 2.58, "r²SCAN+rVV10": 2.57, "PBEsol": 2.38, "HSE06": 2.59, "DD-PBE0": 2.65}, "methods_spread_percent_of_r²SCAN's": 10, "methods_agree_on_the_cells'_order": true, "rates": {"about": "log₁₀ of the rate a second of such a move, from each method's mean barrier, with an assumed prefactor of 10¹³ a second, no field, and the film and the charge unchanged. An error of 0.2 eV is 1.5 powers of ten at 400 °C.", "100 °C": {"r²SCAN": -21.8, "r²SCAN+rVV10": -21.7, "PBEsol": -19.1, "HSE06": -22.0, "DD-PBE0": -22.8, "r²SCAN's_slowest_and_fastest_cells": [-23.2, -20.4]}, "400 °C": {"r²SCAN": -6.3, "r²SCAN+rVV10": -6.2, "PBEsol": -4.8, "HSE06": -6.4, "DD-PBE0": -6.8, "r²SCAN's_slowest_and_fastest_cells": [-7.1, -5.5]}}, "by_cell": {"cell 1": {"search": "4 paths that a learned potential proposed, 519 pulls and 16 bands met 295 sites and 48 converged saddles, in 22,330 force calls, of which the last 4,158 gained little or nothing. It had gone on from a lower site that was found after it first ended.", "barrier_eV": {"r²SCAN": 2.47, "r²SCAN+rVV10": 2.46, "PBEsol": 2.3, "HSE06": 2.49, "DD-PBE0": 2.54}, "r²SCAN": {"lowest_site": {"film's_bonds_changed": {"broken": {"La–O": 25}, "made": {"La–O": 25}}, "neighbours_Å": "O 1.58, O 1.60, O 1.67, O 1.78", "guest's_Bader_charge_e": 1.76, "cell's_moment_μB": 0, "film's_strain_energy_eV": 3.85, "atoms_within_3.6_Å_of_the_guest_xyz": "O -1.04 1.03 0.58; O 0.87 -0.88 1.01; O -0.84 -1.06 -0.98; O 1.17 0.88 -1.02; Si -0.80 -0.71 -2.57; La -0.50 2.66 -1.16; Si 1.87 -0.75 2.27; Si 1.63 0.58 -2.55; La 0.18 -3.14 -0.17; O 0.86 -0.84 -2.93; O -1.20 0.80 -2.87; La -2.66 -1.03 1.48; O 0.99 3.14 0.78; La -0.41 2.29 2.58; O -1.57 -2.93 1.28"}, "highest_top": {"distance_from_the_lowest_site_Å": 6.1, "film's_bonds_changed_since_then": {"broken": {"La–O": 2}, "made": {"La–O": 2}}, "neighbours_Å": "O 1.58, O 1.61, O 1.62", "guest's_Bader_charge_e": 1.76, "cell's_moment_μB": 0, "film's_strain_energy_eV": 3.55, "atoms_within_3.6_Å_of_the_guest_xyz": "O -0.98 1.23 0.18; O 0.59 -0.73 -1.31; O 0.33 -0.21 1.57; Si -0.48 1.24 1.75; O -1.57 -1.65 -0.46; Si -0.95 -1.26 -1.92; O 2.24 1.38 -0.20; La 2.75 -0.37 1.17; O -1.68 0.01 -2.51; Si 2.02 -1.61 -1.67; O 0.49 2.45 2.08; O -1.64 1.07 2.89; O 1.91 -2.89 -0.71; La -3.04 1.51 -1.16"}, "hops": [{"top_eV": 1.91, "top_is": "the highest point of a pull or a band, as no saddle converged", "neighbours_at_the_top_Å": "O 1.55, O 1.56, O 1.73, O 2.22", "next_site_eV": 1.15, "neighbours_there_Å": "O 1.56, O 1.56, O 1.57", "guest_moves_Å": 2.8, "film's_largest_move_Å": 1.2, "lesser_sites_passed": 1}, {"top_eV": 1.72, "top_is": "the highest point of a pull or a band, as no saddle converged", "neighbours_at_the_top_Å": "O 1.55, O 1.57, O 1.85", "next_site_eV": 0.74, "neighbours_there_Å": "O 1.58, O 1.66, O 1.67, O 1.69", "guest_moves_Å": 1.8, "film's_largest_move_Å": 1.0, "lesser_sites_passed": 1}, {"top_eV": 1.5, "neighbours_at_the_top_Å": "O 1.55, O 1.64, O 1.68", "next_site_eV": 0.71, "neighbours_there_Å": "O 1.53, O 1.53, O 1.55", "guest_moves_Å": 2.5, "film's_largest_move_Å": 1.4, "lesser_sites_passed": 2}, {"top_eV": 2.29, "neighbours_at_the_top_Å": "O 1.51, O 1.58, O 1.65", "next_site_eV": 0.51, "neighbours_there_Å": "O 1.51, O 1.57, O 1.61", "guest_moves_Å": 3.0, "film's_largest_move_Å": 1.7, "lesser_sites_passed": 1}, {"top_eV": 2.47, "neighbours_at_the_top_Å": "O 1.58, O 1.61, O 1.62", "next_site_eV": 1.11, "neighbours_there_Å": "O 1.53, O 1.59, O 1.66, O 1.96", "guest_moves_Å": 4.2, "film's_largest_move_Å": 2.1, "lesser_sites_passed": 3}, {"top_eV": 1.59, "neighbours_at_the_top_Å": "O 1.56, O 1.58, O 1.66", "next_site_eV": 1.47, "neighbours_there_Å": "O 1.52, O 1.56, O 1.58", "guest_moves_Å": 1.4, "film's_largest_move_Å": 1.3, "lesser_sites_passed": 2}], "film's_bonds_changed_at_the_end": {"broken": {"La–O": 9}, "made": {"La–O": 10}}, "lasting_change_in_the_film_eV": 0.02}}, "cell 2": {"search": "4 paths that a learned potential proposed, 962 pulls (15 of them drawing together atoms of the film that had lost a bond) and 20 bands met 384 sites and 88 converged saddles, in 36,729 force calls, of which the last 4,355 gained little or nothing.", "barrier_eV": {"r²SCAN": 2.68, "r²SCAN+rVV10": 2.68, "PBEsol": 2.47, "HSE06": 2.69, "DD-PBE0": 2.75}, "r²SCAN": {"lowest_site": {"film's_bonds_changed": {"broken": {"La–O": 14, "Si–O": 1}, "made": {"La–O": 12, "Si–O": 1}}, "neighbours_Å": "O 1.59, O 1.60, O 1.64, O 1.70", "guest's_Bader_charge_e": 1.76, "cell's_moment_μB": 0, "film's_strain_energy_eV": 3.72, "atoms_within_3.6_Å_of_the_guest_xyz": "O -0.36 -0.79 -1.33; O -1.23 -0.11 1.01; O 1.25 -0.69 0.82; O 0.12 1.67 -0.26; Si 0.51 -0.55 -2.64; Si -1.96 -1.57 1.26; Si 0.12 2.23 -1.78; Si 2.83 -0.19 0.89; O 0.82 1.08 -2.72; O -1.07 -2.79 0.67; La 0.29 -0.23 3.11; La -1.86 2.26 1.23; O 2.70 1.44 1.11; La 1.04 -3.16 -0.52; O -2.97 1.41 -0.90; O 1.72 -1.62 -2.67"}, "highest_top": {"distance_from_the_lowest_site_Å": 8.8, "film's_bonds_changed_since_then": {"broken": {"La–O": 20}, "made": {"La–O": 17}}, "neighbours_Å": "O 1.53, O 1.56, O 1.74, O 2.01", "guest's_Bader_charge_e": 1.76, "cell's_moment_μB": 0, "film's_strain_energy_eV": 5.96, "atoms_within_3.6_Å_of_the_guest_xyz": "O 0.57 -1.05 -0.95; O 0.61 0.80 1.19; O -0.70 1.13 -1.12; O -0.92 -1.42 1.09; La -2.69 1.01 0.55; La 2.84 0.40 0.72; Si 1.96 -1.56 -1.64; Si -0.96 2.76 -1.33; La -0.76 -0.56 -3.08; O 2.64 -0.08 -1.89; Si -0.73 -3.06 1.16; La 0.00 -0.76 3.28; O -2.97 -0.43 -1.87; O 2.25 -1.05 2.55; O -1.61 1.25 2.93; O -1.55 3.22 0.13"}, "hops": [{"top_eV": 1.39, "top_is": "the highest point of a pull or a band, as no saddle converged", "neighbours_at_the_top_Å": "O 1.50, O 1.53, O 1.56", "next_site_eV": 0.13, "neighbours_there_Å": "O 1.57, O 1.62, O 1.64, O 1.70", "guest_moves_Å": 0.1, "film's_largest_move_Å": 1.9, "lesser_sites_passed": 3}, {"top_eV": 1.7, "neighbours_at_the_top_Å": "O 1.55, O 1.55, O 1.60", "next_site_eV": 1.09, "neighbours_there_Å": "O 1.56, O 1.60, O 1.73, O 1.80", "guest_moves_Å": 0.7, "film's_largest_move_Å": 2.3, "lesser_sites_passed": 2}, {"top_eV": 1.71, "neighbours_at_the_top_Å": "O 1.55, O 1.67, O 1.72, O 2.16", "next_site_eV": 0.88, "neighbours_there_Å": "O 1.53, O 1.53, O 1.63", "guest_moves_Å": 0.5, "film's_largest_move_Å": 1.2, "lesser_sites_passed": 2}, {"top_eV": 2.24, "neighbours_at_the_top_Å": "O 1.49, O 1.59, O 1.64, O 2.17", "next_site_eV": 1.19, "neighbours_there_Å": "O 1.58, O 1.65, O 1.66, O 1.70, La 2.68", "guest_moves_Å": 5.7, "film's_largest_move_Å": 0.7, "lesser_sites_passed": 6}, {"top_eV": 2.56, "neighbours_at_the_top_Å": "O 1.53, O 1.61, O 1.72, O 1.98", "next_site_eV": 1.23, "neighbours_there_Å": "O 1.62, O 1.66, O 1.67, O 1.71", "guest_moves_Å": 3.1, "film's_largest_move_Å": 1.6, "lesser_sites_passed": 7}, {"top_eV": 2.68, "neighbours_at_the_top_Å": "O 1.53, O 1.56, O 1.74, O 2.01", "next_site_eV": 1.64, "neighbours_there_Å": "O 1.57, O 1.61, O 1.68, O 1.71, La 2.80", "guest_moves_Å": 3.4, "film's_largest_move_Å": 1.5, "lesser_sites_passed": 3}], "film's_bonds_changed_at_the_end": {"broken": {"La–O": 16}, "made": {"La–O": 16}}, "lasting_change_in_the_film_eV": -0.42}}}, "run_times": ["further relaxations at one charge, in r²SCAN at the searches' cutoff, in our DFT code, 2 runs (111 atoms): 84 to 85 s each on one H100.", "a stretch of the search for hops, in r²SCAN at the searches' cutoff, in our DFT code, 6 runs (111 atoms): 358 to 3,299 s each on one H100.", "searches for saddles and their ends with a learned potential, and not DFT, 4 runs (111 atoms): 508 to 687 s each on one shared H100.", "saddles from proposed paths, in r²SCAN at the searches' cutoff, in our DFT code, 2 runs (111 atoms): 90 to 122 s each on one H100.", "bands that could complete a lower chain, in r²SCAN at the searches' cutoff, in our DFT code, 4 runs (111 atoms): 31 to 63 s each on one H100.", "relaxations of the film with the guest taken out, in r²SCAN at the searches' cutoff, in our DFT code, 3 runs (110 atoms): 309 to 682 s each on 4 vCPUs (AMD EPYC 9755).", "single points in r²SCAN, with the search for lower states, in our DFT code, 9 runs (110 to 111 atoms): 78 to 621 s each on 8 vCPUs (AMD EPYC 9755).", "single points in r²SCAN, then r²SCAN+rVV10, then PBEsol, with the search for lower states, in our DFT code, 6 runs (111 atoms): 123 to 176 s each on 8 vCPUs (AMD EPYC 9755).", "single points in HSE06, then DD-PBE0, with the search for lower states, in our DFT code, 6 runs (111 atoms): 15 to 34 s each on one H100."]}